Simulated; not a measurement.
{"formula": "RbLaSiS4", "space_group": "Pnma", "property": "electric field gradients and quadrupole couplings", "method": {"name": "r²SCAN+rVV10", "program": "dft", "known_error": "In our tests on 74 crystals, 83 quadrupole couplings of various elements lay typically 10% from the measured ones, and within 25% four times in five, though small ones can be far off."}, "notes": ["The gradients are for atoms at rest. Vzz is the tensor's principal value of largest size. A coupling is the size of eQVzz/h, for the isotope's tabulated quadrupole moment Q (Stone, IAEA, INDC(NDS)-0833, 2021). A site's number counts its element's sites in the structure's order.", "The remaining notes are on the crystal's structure and ground state.", "The gap in r²SCAN+rVV10 is typically 20 to 30% too narrow, by our tests."], "caution": "Some of these results are doubtful; see the notes after them.", "structure": {"cell": {"a": 17.106, "b": 6.624, "c": 6.523}, "sites": [["Rb", "4c", 0.216, 0.25, 0.0245], ["La", "4c", 0.4753, 0.25, 0.2117], ["Si", "4c", 0.4081, 0.25, 0.7154], ["S", "4c", 0.0292, 0.25, 0.8644], ["S", "4c", 0.3345, 0.25, 0.4583], ["S", "8d", 0.1112, 0.0021, 0.4097]], "relaxed_in": "r²SCAN+rVV10", "starting_structure": "a calculated one from the Materials Project"}, "values": {"sites": {"Rb": {"Vzz_1e21_V_per_m2": 3.08, "asymmetry": 0.45, "isotope": "87Rb", "quadrupole_coupling_size_MHz": 9.93, "highest_NQR_line_MHz": 5.13}, "La": {"Vzz_1e21_V_per_m2": 8.73, "asymmetry": 0.97, "isotope": "139La", "quadrupole_coupling_size_MHz": 43.5, "highest_NQR_line_MHz": 8.37}, "Si": {"Vzz_1e21_V_per_m2": -1.2, "asymmetry": 0.38}, "S1": {"Vzz_1e21_V_per_m2": 8.21, "asymmetry": 0.17, "isotope": "33S", "quadrupole_coupling_size_MHz": 13.8, "highest_NQR_line_MHz": 6.92}, "S2": {"Vzz_1e21_V_per_m2": 10.3, "asymmetry": 0.2, "isotope": "33S", "quadrupole_coupling_size_MHz": 17.2, "highest_NQR_line_MHz": 8.66}, "S3": {"Vzz_1e21_V_per_m2": 8.27, "asymmetry": 0.05, "isotope": "33S", "quadrupole_coupling_size_MHz": 13.9, "highest_NQR_line_MHz": 6.95}}}, "ground_state": {"method": "r²SCAN+rVV10", "program": "dft", "energy_above_hull_meV_per_atom": 0, "magnetic_order": "none"}, "notes_on_the_results": {"notes": ["Where the asymmetry is near 1, Vzz's sign and axis say little."]}, "run_times": {"this_property": ["r²SCAN+rVV10 single point with electric field gradients (28 atoms, 60 k-points): 16 s on 16 vCPUs (AMD EPYC)."]}}